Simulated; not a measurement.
{"formula": "BaAgZnF7", "space_group": "P2_1/c", "property": "Bader charges", "method": {"name": "r²SCAN, with Bader's analysis of the density", "program": "our DFT code", "known_error": "In our tests on over 100 crystals, our DFT code's and VASP's mean charges of an element differed by 0.01 e in the median, and by about 0.3 e at most, in perchlorates, where our DFT code's match a calculation with all the electrons."}, "notes": ["Sites are numbered by element in the order of the structure's list, and are given only where an element's atoms differ by 0.05 e or more.", "A Bader charge is not an oxidation state: in a salt it's usually smaller, and in an alloy it also counts how the atoms share the space.", "Our own script averages the atoms' charges, and gives any maximum of the density on a bond between two like atoms of a non-metal or metalloid to those atoms.", "The remaining notes are on the crystal's structure and ground state.", "r²SCAN can choose the wrong magnetic order, or give one to a crystal that really has none."], "caution": "The crystal's structure or ground state is in some doubt; see the notes after the results.", "values": {"mean_charges_e": {"Ag": 1.57, "Ba": 1.77, "Zn": 1.53, "F": -0.7}, "charges_of_unlike_sites_e": {"F1": -0.68, "F2": -0.66, "F3": -0.67, "F4": -0.7, "F5": -0.67, "F6": -0.79, "F7": -0.69}, "mean_basin_volumes_Å3": {"Ag": 12.3, "Ba": 23.7, "Zn": 8.5, "F": 13.4}}, "structure": {"cell": {"a": 5.654, "b": 10.05, "c": 9.727, "beta": 92.89}, "sites": [["Ag", "4e", 0.1943, 0.1103, 0.3166], ["Ba", "4e", 0.264, 0.6795, 0.4966], ["Zn", "4e", 0.3083, 0.1052, 0.6925], ["F", "4e", 0.019, 0.2145, 0.7532], ["F", "4e", 0.1007, 0.0382, 0.1251], ["F", "4e", 0.1326, 0.5516, 0.1183], ["F", "4e", 0.2568, 0.2007, 0.5101], ["F", "4e", 0.3701, 0.5622, 0.8783], ["F", "4e", 0.3992, 0.0389, 0.8718], ["F", "4e", 0.4915, 0.2148, 0.2541]], "relaxed_in": "r²SCAN", "starting_structure": "a calculated one from the Materials Project"}, "ground_state": {"method": "r²SCAN", "program": "our DFT code", "energy_above_hull_meV_per_atom": 22, "magnetic_order": "antiferromagnetic"}, "notes_on_the_results": {"notes": ["The remaining notes are on the crystal's structure and ground state.", "Without a U, the gap in r²SCAN of a compound with moments on an open d shell can be several times too narrow."]}, "run_times": {"this_property": ["Our DFT code, r²SCAN single point with Bader charges (40 atoms, 72 k-points, spin-polarised): 2.3 min on 16 vCPUs (AMD EPYC)."]}}